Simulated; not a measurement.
{"formula": "SrSn2Te3", "space_group": "Immm", "property": "lattice thermal conductivity", "of": {"temperature_K": 300}, "method": {"name": "harmonic phonons by finite displacements in r²SCAN+rVV10", "program": "Our DFT code for the forces and phonopy 4.13 for the interpolation, with our own scripts for the force constants and sums", "known_error": "In our tests of r²SCAN, 11 of 136 crystals with a measured structure had an imaginary mode, and in 7 crystals whose lowest mode was at 20i to 73i cm⁻¹, VASP's lay within 9 cm⁻¹ of it."}, "notes": ["The values leave out spin–orbit coupling.", "The remaining notes are on the crystal's structure and ground state.", "Without spin–orbit coupling, a narrow gap in r²SCAN+rVV10 of a compound of Sb, Te, Hg or Tl can be too wide as well as too narrow.", "With spin–orbit coupling a gap in r²SCAN+rVV10 is usually too narrow, so it needn't be nearer the real one than the gap without."], "caution": "Some of these results are doubtful; see the notes after them.", "structure": {"cell": {"a": 4.565, "b": 6.447, "c": 13.784}, "sites": [["Sr", "2a", 0, 0, 0], ["Sn", "4i", 0, 0, 0.3347], ["Te", "2d", 0.5, 0, 0.5], ["Te", "4j", 0.5, 0, 0.1741]], "relaxed_in": "r²SCAN+rVV10", "starting_structure": "a calculated one from the Alexandria database"}, "values": {"conductivity_W_per_m_K": null}, "ground_state": {"method": "r²SCAN+rVV10", "program": "our DFT code", "energy_above_hull_meV_per_atom": 41, "magnetic_order": "none"}, "notes_on_the_results": {"notes": ["No conductivity was calculated, since the Boltzmann equation needs every phonon to be real.", "There are imaginary modes at 2 of the 5 wavevectors that were calculated. The lowest calculated mode is 39i cm⁻¹ at Γ. It has 51% of its kinetic energy on Te and 49% on Sn, and moves the atoms mostly along b. So the crystal would distort at 0 K, unless zero-point motion prevents it. Heat can make such a structure stable, which harmonic phonons can't show."]}, "run_times": {"this_property": ["Our DFT code, r²SCAN+rVV10 single point (6 atoms, 384 k-points): 24 s on 4 vCPUs (AMD EPYC).", "Our DFT code, r²SCAN+rVV10 single point, 31 runs: from 17 s (6 atoms, 384 k-points) to 41 s (12 atoms, 192 k-points) on 16 vCPUs (AMD EPYC), summing to 15 min.", "Our DFT code, r²SCAN DFPT permittivity and Born charges with their ground state (6 atoms, 135 k-points, 1,080-point k-mesh for the density and further k-points of its own for the field's response): 3.8 min on 16 vCPUs (AMD EPYC).", "phonopy, phonon spectrum and thermal properties from given force constants (6 atoms): 2 s on 4 vCPUs (AMD EPYC).", "phonopy, phonon density of states from given force constants (6 atoms): 2 s on 4 vCPUs (AMD EPYC).", "Together these used 4.9 vCPU-hours."]}}